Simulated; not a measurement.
{"formula": "AgMg2AlSe4", "space_group": "I-42m", "property": "surface energy and band edges", "of": {"face": "(1 1 0)", "terminations": ["AgAlSe2, with Se at 1.95 Å beneath it as cut", "Se, with 2 Mg at 0.16 Å beneath it as cut"]}, "method": {"name": "r²SCAN+rVV10 on a slab, with HSE06 for the band edges that are marked so", "program": "dft", "known_error": "In our tests on ten faces, ionisation energies were on average 0.4 eV off in HSE06 and 0.8 in r²SCAN, and up to 1.1 and 1.7 too low (MgO), and seven faces' affinities 0.3 and 0.4 eV off on average, and up to 0.9 and 1.2; the surface energy is untested."}, "notes": ["The band edges are the crystal's own, and leave out the face's states in the gap, which either side may hold.", "The cut breaks 4.2 Mg–Se (2.56 Å), 2.1 Ag–Se (2.66 Å) and 2.1 Al–Se (2.39 Å) bonds per nm², for the two new faces together.", "The slab's two sides differ, so its energy and stress are their means, and any pair of numbers is in the order of the terminations.", "The slab is bare and stoichiometric. A learned potential (PET-OMat) chose its cut and starting positions, from which r²SCAN+rVV10 relaxed it, with its middle held. A reconstruction may have been missed.", "The remaining notes are on the crystal's structure and ground state.", "r²SCAN+rVV10 puts Cu's and Ag's filled d levels too high, so such a compound's gap is typically 0.6 to 1.1 eV too narrow, and can close."], "values": {"mean_surface_energy_J_per_m2": 0.61, "ionisation_energy_eV": [6.27, 6.14], "electron_affinity_eV": [3.89, 3.76], "ionisation_energy_hse06_eV": [6.66, 6.56], "electron_affinity_hse06_eV": [3.75, 3.65], "filled_surface_states_above_valence_top_eV": 0.12, "mean_tensile_surface_stress_averaged_over_directions_N_per_m": 0.4, "outer_atoms_move_out_from_slab_middle_A": [{"Ag": -0.55, "Se": 0.16, "Al": -0.51}, {"Se": 0.35}]}, "structure": {"cell": {"a": 5.972, "c": 11.287}, "sites": [["Ag", "2a", 0, 0, 0], ["Mg", "4d", 0, 0.5, 0.25], ["Al", "2b", 0, 0, 0.5], ["Se", "8i", 0.2305, 0.2305, 0.3775]], "relaxed_in": "r²SCAN+rVV10", "starting_structure": "a calculated one from the Alexandria database", "slab": {"atoms": 40, "thickness_A": 21.1, "surface_cell": {"a": 7.05, "b": 7.05, "gamma": 106.4}}}, "ground_state": {"method": "r²SCAN+rVV10", "program": "dft", "energy_above_hull_meV_per_atom": 10, "magnetic_order": "none"}, "run_times": {"this_property": ["The learned potential PET-OMat, first guess at the structure, which DFT may not use (8 atoms): 9 s on 4 vCPUs (Intel Xeon).", "The learned potential PET-OMat, screening and relaxations of candidate slabs, 3 runs (at most 128 atoms): from 61 s (1 face) to 5.6 min (13 faces) on 16 vCPUs, summing to 8.0 min.", "r²SCAN+rVV10 single point, 5 runs (cell with vacuum): from 17 s (48 atoms, 3 k-points) to 53 s (64 atoms, 8 k-points) on 16 vCPUs (AMD EPYC), summing to 2.3 min.", "r²SCAN+rVV10 single point, 8 runs: from 13 s (8 atoms, 54 k-points) to 74 s (48 atoms, 8 k-points, cell with vacuum) on 4 vCPUs, summing to 4.0 min.", "r²SCAN+rVV10 relaxation in a fixed cell, 2 runs (cell with vacuum, 5 steps): 52 s (24 atoms, 9 k-points) and 2.6 min (48 atoms, 6 k-points) on 4 vCPUs.", "r²SCAN+rVV10 relaxation in a fixed cell, 4 runs (cell with vacuum): from 18 s (24 atoms, 9 k-points, 5 steps) to 73 s (64 atoms, 6 k-points, 5 steps) on 16 vCPUs (AMD EPYC), summing to 2.5 min.", "r²SCAN+rVV10 single point with band energies, 3 runs (cell with vacuum): from 42 s (40 atoms, 9 k-points, bands at 13 k-points) to 2.7 min (64 atoms, 8 k-points, bands at 18 k-points) on 16 vCPUs (AMD EPYC), summing to 4.1 min.", "r²SCAN+rVV10 single point with band energies, 2 runs (8 atoms, bands at 1 k-point): 7 s (32 k-points) and 8 s (75 k-points) on 4 vCPUs (AMD EPYC).", "HSE06 single point with band energies (8 atoms, 75 k-points, bands at 1 k-point): 34 s on 16 vCPUs (AMD EPYC).", "HSE06 single point, 3 runs (cell with vacuum): from 2.5 min (24 atoms, 4 k-points) to 56 min (48 atoms, 3 k-points) on 16 vCPUs (AMD EPYC), summing to 63 min.", "Together these used 22 vCPU-hours.", "These runs were for 3 cuts of its faces together."]}}